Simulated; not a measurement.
{"formula": "Li2SrNpCl8", "space_group": "P2/m", "property": "relaxed structure and formation energy", "method": {"name": "r²SCAN+rVV10", "program": "dft", "known_error": "On compounds of Pa to Cm in our tests, with or without rVV10, it missed over 50 measured formation enthalpies by 0.07 to 0.08 eV per atom and 147 volumes by 2.2% on average."}, "notes": ["A learned potential took the relaxation's first steps, and DFT finished it. No distortion of lower symmetry was looked for, except any that an order of spins or orbitals brings, so the crystal may be unstable against one.", "The values with spin–orbit coupling rest on a further run, with no atom moved and the spins started along c. All the others leave it out. With Pa to Cm we haven't tested the coupling's effect on the formation energy against measurement, and it can differ much between functionals and between programs.", "The hull is built from a list of measured and predicted phases of these elements, in the same method. Most of those were relaxed by a learned potential and then loosely by DFT, which in a few left the potential's cell as it was.", "In our tests the cohesive energies of Th to Cm missed by up to 1 eV per atom.", "A label such as Cl1 counts that element's sites, in the structure's order.", "Our list of phases has no other structure of this formula, so none was compared.", "A partly filled 5f shell has several states in r²SCAN, and a calculation can end in one that is up to 0.1 eV per atom above the lowest, with another gap and another ranking of the magnetic orders.", "The moments on neptunium are the spins alone, without the orbital moment, which opposes the spin and is usually as large or larger. The real moments on neptunium, and their order, may be quite different, or they may vanish.", "Neptunium has no stable isotope, so this crystal is radioactive.", "With spin–orbit coupling a gap in r²SCAN+rVV10 is usually too narrow, so it needn't be nearer the real one than the gap without.", "r²SCAN+rVV10 can choose the wrong magnetic order, or give one to a crystal that really has none."], "caution": "Some of these results are doubtful; see the notes after them.", "structure": {"cell": {"a": 6.049, "b": 8.504, "c": 6.15, "beta": 92.91}, "sites": [["Li", "2i", 0, 0.2005, 0], ["Sr", "1g", 0.5, 0, 0.5], ["Np", "1h", 0.5, 0.5, 0.5], ["Cl", "2m", 0.2143, 0, 0.843], ["Cl", "2n", 0.2417, 0.5, 0.8163], ["Cl", "4o", 0.2573, 0.2717, 0.319]], "relaxed_in": "r²SCAN+rVV10", "before_relaxation": {"source": "a calculated one from the Alexandria database", "space_group": "P2/m", "cell": {"a": 6.253, "b": 8.704, "c": 6.269, "beta": 94.03}, "sites": [["Li", "2i", 0, 0.1903, 0], ["Sr", "1g", 0.5, 0, 0.5], ["Np", "1h", 0.5, 0.5, 0.5], ["Cl", "2m", 0.1931, 0, 0.8168], ["Cl", "2n", 0.2287, 0.5, 0.7834], ["Cl", "4o", 0.2847, 0.2722, 0.2958]]}}, "values": {"formation_energy_eV_per_atom": -2.298, "energy_above_hull_meV_per_atom": 60, "cohesive_energy_eV_per_atom": 4.01, "band_gap_eV": 1.7, "gap_is_direct": false, "least_direct_gap_eV": 1.73, "density_g_per_cm3": 3.27, "volume_Å3_per_atom": 26.33, "magnetic_order": "ferromagnetic", "kind_of_order_is_decided_in_this_method": false, "net_moment_μB_per_formula_unit": 3.0, "formation_energy_with_spin_orbit_eV_per_atom": -2.296, "band_gap_with_spin_orbit_eV": 1.51, "dimensions_of_bonding": 3, "is_polar": false, "nearest_neighbours_Å": {"Li–Cl": 2.38, "Np–Cl": 2.56, "Sr–Cl": 2.79}, "neighbours": {"Li": "6 Cl (2 at 2.38, 2 at 2.52 and 2 at 3.17 Å) [LiCl₆ octahedron, uneven bonds, angles 73 to 101°]", "Sr": "6 Cl (2 at 2.79 and 4 at 2.93 Å) [SrCl₆ octahedron, angles 76 to 104°]", "Np": "6 Cl (2 at 2.56 and 4 at 2.65 Å) [NpCl₆ octahedron, angles 86 to 94°]", "Cl1": "2 Li at 2.38 Å (92° apart) and 1 Sr at 2.79 Å", "Cl2": "1 Np at 2.56 Å and 2 Li at 3.17 Å", "Cl3": "1 Li at 2.52 Å, 1 Np at 2.65 Å and 1 Sr at 2.93 Å"}, "shortest_distances_of_other_pairs_Å": {"Li–Li": 3.41}, "lowest_mixture_of_other_formulas": [{"formula": "Li2NpCl6", "space_group": "P-31m", "share_of_atoms": 0.75, "formation_energy_eV_per_atom": -2.167, "structure_is_by_analogy": true}, {"formula": "SrCl2", "space_group": "Pnma", "share_of_atoms": 0.25, "formation_energy_eV_per_atom": -2.932, "structure_is_by_analogy": true}], "energy_above_that_mixture_meV_per_atom": 60}, "notes_on_the_results": {"notes": ["Another state ties with parallel spins, which are shown by convention.", "Through its 6 Cl, Li shares edges with 2 Li, and corners with 4 Sr and 4 Np. Through its 6 Cl, Sr shares edges with 2 Np, and corners with 8 Li. Through its 6 Cl, Np shares edges with 2 Sr, and corners with 8 Li.", "The formation energy is relative to bcc Li, fcc Sr (ferromagnetic in r²SCAN+rVV10, unlike the real metal; the moments lower that metal by about 8 meV per Sr atom), α-Np and Cl₂ molecules.", "The SrCl₂ in the mixture lies 9 meV per atom below a measured form, which is in space group Fm-3m (COD 1541509).", "The magnetic order is undecided, since the lowest states are too close to rank with confidence.", "The band gap is indirect, from the zone-boundary point k = (0.5, 0, −0.5) to the zone-boundary point k = (0.5, 0.5, −0.5). Both edges of the gap belong to the majority spin. The least direct gap within one spin lies at the zone-boundary point k = (0.5, 0.5, −0.5). r²SCAN puts the filled 5f levels of neptunium too high and the empty ones too low, so the real gap may be much wider than r²SCAN's, as it was by 1.5 to 2 eV in our tests of three dioxides. Here k is in the reciprocal axes of the conventional cell."]}, "run_times": {"relaxation_and_ground_state": ["The learned potential PET-OMat, first guess at the structure, which DFT may not use (12 atoms): 11 s on 4 vCPUs (AMD EPYC).", "r²SCAN+rVV10 single point, 6 runs (12 atoms): from 74 s (24 k-points, spin-polarised, light settings) to 4.2 min (36 k-points, spin-polarised) on 4 vCPUs (Intel Xeon), summing to 11 min.", "r²SCAN+rVV10 single point, 11 runs (spin-polarised): from 13 s (24 atoms, 12 k-points, light settings) to 3.0 min (24 atoms, 72 k-points) on 16 vCPUs, summing to 9.3 min.", "r²SCAN+rVV10 relaxation (12 atoms, 36 k-points, spin-polarised, 16 steps): 9.5 min on 16 vCPUs (Intel Xeon).", "r²SCAN+rVV10 single point with band energies, 4 runs (12 atoms, spin-polarised): from 32 s (24 k-points, bands at 17 k-points) to 89 s (126 k-points, bands at 46 k-points) on 16 vCPUs (Intel Xeon), summing to 4.4 min.", "r²SCAN+rVV10+SOC single point with band energies, 2 runs (12 atoms, 24 k-points): 82 s (bands at 17 k-points) and 8.3 min (with a search for the band edges over many further k-points) on 16 vCPUs (Intel Xeon).", "Together these used 9.5 vCPU-hours."]}}